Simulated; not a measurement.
{"material": "amorphous SiO₂/largely crystalline HfO₂ with an oxide layer of 50% Mo and 50% Pm", "family": "dipole layers between amorphous silica and largely crystalline hafnia", "design": {"dopant": "Mo", "codopant": "Pm", "share": 50}, "added_cations_1e14_per_cm2": {"Mo": 3.63, "Pm": 3.63}, "method": "Learned potentials made this structure. NEP89 quenched the two films, and PET-MAD relaxed them, and then, with every mass set to 25 u, melted the middle of the stack at 5000 K, held it at 3200 K for 4.5 ps, cooled it to 1400 K in 9 ps and then to 100 K, and relaxed it. r²SCAN in our DFT code at 500 eV (PAW, Γ point, dipole correction) then relaxed it for up to 12 steps, towards 0.12 eV/Å. Atoms tagged 0 stayed where the potentials put them, and those tagged 2 moved as one body. The undoped stacks' and crystalline oxides' values were calculated beforehand in our DFT code, with the same PAW files. A threshold shift is the vacuum step of a blank, which is the same stack with a layer of HfO₂, less this stack's. The learned potential is poor for open 4f shells, so it melted La in place of Pm, and only the DFT relaxation tells the two apart. There Pm is trivalent, with its 4f electrons held in the core, so their levels are left out of the gap.", "check_against_measurements": "This method missed its check: for six elements, differences between mean shifts were 0.32 V off, where 0.25 was allowed and predicting no change gives 0.44. That supports a large change's direction, and not its size. The other quantities are unchecked. No measured shift was compared for Mo. No measured shift was compared for Pm.", "limits": "There is no silicon channel, gate metal or fixed charge, and the layer was put at the interface by hand. The potentials have no explicit long-range electrostatics. PET-MAD's energies favour large dipoles more than r²SCAN's do, so it probably exaggerates differences between layers. The slab's free faces can set its gap. The melt's height is fixed by an assumed volume for each oxide, which the added thickness mostly repeats.", "note": "This is one small glass. Its step scatters from glass to glass by 0.6 to 1.2 V, depending on the layer, so only the mean of many is a prediction. A state's shares are as our DFT code divides it among the atoms, and another division would give other shares.", "caution": "Some of these results are doubtful; see the notes after them.", "zero_of_the_shifts": "The blank only adds HfO₂ to HfO₂, which should shift nothing, yet its vacuum step lies 0.26 ± 0.05 V from that of the stack with no layer, for an unknown cause. So the zero of these shifts is unsure by about that much, and those from the blank were mostly more negative than the measured ones.", "threshold_shift_of_all_cells_V": {"mean": -0.366, "standard_error": 0.074, "cells": 124, "mean_from_the_stack_with_no_layer": -0.095}, "r2SCAN": {"vacuum_step_hafnia_less_silica_eV": -1.22, "slab_gap_eV": 2.158, "highest_filled_state_shares": {"O": 0.95, "Si": 0.0, "Hf": 0.05, "Mo": 0.0, "Pm": 0.0}, "lowest_empty_state_shares": {"O": 0.38, "Si": 0.01, "Hf": 0.0, "Mo": 0.59, "Pm": 0.02}, "threshold_shift_V": -0.3, "largest_force_left_eV_per_angstrom": 1.086, "dopants": {"Mo": {"effective_coordination_number": 4.19, "oxygen_bond_angstrom": 1.806, "share_of_its_oxygens_on_Si": 0.22, "share_of_its_oxygens_on_Hf": 0.39}, "Pm": {"effective_coordination_number": 5.47, "oxygen_bond_angstrom": 2.346, "share_of_its_oxygens_on_Si": 0.32, "share_of_its_oxygens_on_Hf": 0.5}}, "Si_O_Si_bridges": 44, "oxygens_on_one_Si": 9, "O_O_bonds": 0}, "structure_from_the_learned_potentials": {"cell_angstrom": [10.5, 10.5, 30.0], "elements": "O Si O Si O O O Si O O Si Si O O Si Si O Si O Si O O O O O O Si O O Si Si O Si O O O O O O O O O Si O Si Si Si Si O O O O O O O O Si Si O O O O Si Si O O Si O O O O Si O O Hf O Hf O O O O O O O Hf Hf O Hf O O O O O O O O O O O Hf O Hf O O O Hf Hf O Hf O Hf O O O O Hf O O O O O Hf Hf Hf O Hf O Hf O O O O O Hf Hf O Hf Hf Hf O Hf O Hf O O Mo O O O O Pm Mo O O O O O Pm O O O Mo O Mo O Pm O Pm O O", "tags": "10011010111001110001011000111001110010000001100101111000100010110011111012112111111111122212211122222221211122212221212122211111222121122221112211111111111111111111111111", "positions_angstrom": [[5.308, 1.521, 11.707], [8.084, 5.656, 6.441], [2.458, 1.23, 7.638], [4.574, 5.586, 11.208], [4.254, 6.17, 9.753], [4.621, 7.228, 5.346], [5.429, 4.23, 11.182], [8.967, 0.831, 7.026], [5.263, 6.709, 12.193], [5.938, 8.122, 10.243], [2.0, 7.442, 16.932], [7.81, 8.662, 6.643], [7.625, 8.585, 8.276], [8.454, 6.861, 10.41], [1.809, 6.016, 11.811], [6.64, 9.266, 9.377], [8.011, 5.58, 8.07], [2.859, 3.557, 5.608], [8.404, 7.239, 6.114], [8.94, 7.976, 11.476], [5.014, 1.647, 7.084], [9.896, 7.291, 12.597], [9.112, 2.022, 14.218], [6.356, 9.006, 6.011], [0.539, 3.223, 7.806], [4.599, 8.04, 7.81], [6.023, 2.78, 10.888], [9.244, 4.48, 10.142], [7.578, 8.221, 12.331], [5.016, 5.669, 5.76], [3.93, 6.607, 8.236], [7.146, 10.35, 10.528], [1.231, 7.386, 9.044], [3.17, 5.138, 11.863], [9.648, 1.973, 6.077], [4.716, 5.544, 7.338], [2.387, 2.988, 9.713], [10.43, 6.488, 8.794], [6.643, 5.344, 5.676], [5.637, 10.237, 8.6], [2.336, 6.854, 7.994], [2.965, 3.714, 7.22], [6.07, 1.26, 8.231], [7.528, 2.722, 11.398], [6.029, 8.089, 11.861], [10.417, 3.417, 6.287], [4.815, 8.59, 6.28], [8.519, 2.283, 12.655], [9.85, 0.458, 8.32], [9.57, 9.212, 10.628], [9.974, 2.417, 11.737], [6.354, 6.254, 16.704], [1.7, 7.0, 10.546], [3.967, 4.629, 5.014], [7.546, 1.38, 7.584], [0.984, 8.976, 8.886], [6.404, 0.287, 11.937], [3.644, 0.997, 6.496], [3.87, 9.921, 6.065], [9.304, 4.615, 6.057], [1.306, 7.815, 15.467], [1.226, 3.705, 5.305], [9.033, 5.849, 9.296], [9.776, 4.078, 11.605], [8.76, 9.914, 6.238], [3.258, 1.998, 5.249], [0.04, 10.103, 9.574], [5.472, 9.528, 12.44], [5.913, 2.408, 9.343], [8.817, 4.098, 12.953], [0.99, 0.488, 10.496], [2.073, 2.758, 8.172], [4.607, 5.57, 21.278], [3.191, 9.101, 23.165], [8.728, 3.614, 19.318], [8.384, 7.895, 21.327], [1.439, 7.987, 23.45], [1.508, 7.809, 21.389], [3.749, 3.014, 15.104], [5.055, 3.0, 21.289], [7.481, 0.127, 16.013], [7.944, 2.185, 18.09], [8.45, 5.2, 20.666], [9.24, 6.602, 15.25], [2.868, 6.29, 20.707], [2.986, 9.333, 20.96], [2.856, 2.813, 18.869], [10.19, 0.074, 24.553], [8.438, 4.172, 24.979], [4.937, 4.171, 24.986], [1.303, 6.091, 17.406], [8.441, 1.366, 24.928], [1.441, 9.426, 24.977], [6.282, 6.572, 19.56], [10.048, 7.554, 19.258], [3.337, 7.96, 19.581], [10.189, 9.102, 23.164], [8.438, 9.424, 24.979], [4.939, 6.614, 24.929], [3.191, 5.321, 24.555], [10.186, 1.324, 22.968], [3.191, 0.071, 24.556], [1.436, 6.615, 24.922], [8.699, 2.587, 21.187], [1.435, 1.367, 24.925], [6.286, 4.786, 21.01], [9.938, 6.505, 20.91], [1.219, 10.311, 20.396], [6.689, 0.072, 24.555], [3.192, 3.852, 23.164], [8.438, 2.736, 23.453], [6.594, 3.923, 19.17], [6.685, 3.852, 23.166], [3.191, 1.325, 22.973], [4.94, 9.422, 24.982], [1.543, 4.305, 18.481], [6.684, 6.575, 22.973], [9.469, 0.434, 19.367], [6.687, 9.103, 23.163], [1.596, 2.478, 21.381], [10.189, 6.574, 22.969], [8.438, 7.987, 23.453], [6.688, 5.32, 24.557], [0.121, 9.362, 18.818], [1.061, 5.327, 20.348], [7.661, 0.13, 18.284], [4.886, 8.521, 21.438], [3.416, 2.14, 20.558], [1.442, 4.173, 24.979], [3.19, 6.575, 22.971], [4.943, 1.365, 24.931], [4.87, 4.176, 17.354], [8.44, 6.613, 24.923], [4.949, 6.214, 17.986], [6.614, 8.502, 20.45], [10.19, 3.85, 23.164], [4.939, 7.984, 23.454], [1.441, 2.736, 23.452], [10.19, 5.321, 24.552], [1.805, 6.987, 13.086], [10.384, 1.513, 20.806], [6.267, 8.876, 18.307], [4.938, 2.734, 23.456], [6.688, 1.326, 22.971], [9.013, 9.246, 17.595], [0.246, 6.939, 14.261], [0.114, 2.936, 19.292], [7.071, 10.357, 20.142], [3.642, 7.429, 16.905], [10.158, 0.922, 16.365], [4.113, 9.803, 17.711], [2.315, 2.233, 15.568], [3.272, 5.355, 18.976], [0.654, 5.254, 14.438], [9.228, 4.81, 17.777], [6.999, 3.279, 15.932], [2.817, 0.72, 16.35], [2.011, 2.004, 11.612], [0.722, 4.777, 11.79], [1.688, 8.885, 17.676], [9.658, 9.402, 14.467], [6.18, 2.993, 17.432], [3.885, 0.293, 19.942], [9.039, 0.347, 15.185], [7.635, 0.802, 12.895], [8.238, 7.036, 17.448], [5.579, 1.312, 17.611], [9.46, 4.041, 15.548], [1.242, 3.386, 16.582], [1.484, 1.9, 14.046]]}, "structure_after_r2SCAN": {"cell_angstrom": [10.5, 10.5, 30.0], "elements": "O Si O Si O O O Si O O Si Si O O Si Si O Si O Si O O O O O O Si O O Si Si O Si O O O O O O O O O Si O Si Si Si Si O O O O O O O O Si Si O O O O Si Si O O Si O O O O Si O O Hf O Hf O O O O O O O Hf Hf O Hf O O O O O O O O O O O Hf O Hf O O O Hf Hf O Hf O Hf O O O O Hf O O O O O Hf Hf Hf O Hf O Hf O O O O O Hf Hf O Hf Hf Hf O Hf O Hf O O Mo O O O O Pm Mo O O O O O Pm O O O Mo O Mo O Pm O Pm O O", "tags": "10011010111001110001011000111001110010000001100101111000100010110011111012112111111111122212211122222221211122212221212122211111222121122221112211111111111111111111111111", "positions_angstrom": [[5.33, 1.557, 11.734], [8.084, 5.656, 6.441], [2.458, 1.23, 7.638], [4.591, 5.598, 11.199], [4.268, 6.202, 9.753], [4.621, 7.228, 5.346], [5.486, 4.273, 11.151], [8.967, 0.831, 7.026], [5.237, 6.735, 12.195], [5.97, 8.152, 10.267], [1.629, 8.248, 16.689], [7.81, 8.662, 6.643], [7.625, 8.585, 8.276], [8.465, 6.813, 10.437], [1.838, 5.973, 11.794], [6.658, 9.292, 9.389], [8.011, 5.58, 8.07], [2.859, 3.557, 5.608], [8.404, 7.239, 6.114], [8.928, 7.993, 11.436], [5.014, 1.647, 7.084], [10.007, 7.492, 12.544], [8.971, 2.219, 14.361], [6.356, 9.006, 6.011], [0.539, 3.223, 7.806], [4.599, 8.04, 7.81], [6.032, 2.8, 10.89], [9.261, 4.457, 10.126], [7.599, 8.181, 12.342], [5.016, 5.669, 5.76], [3.93, 6.607, 8.236], [7.147, 10.387, 10.554], [1.233, 7.386, 9.047], [3.185, 5.085, 11.809], [9.648, 1.973, 6.077], [4.716, 5.544, 7.338], [2.374, 3.006, 9.71], [10.43, 6.488, 8.794], [6.643, 5.344, 5.676], [5.637, 10.237, 8.6], [2.336, 6.854, 7.994], [2.965, 3.714, 7.22], [6.07, 1.26, 8.231], [7.535, 2.762, 11.417], [6.043, 8.101, 11.887], [10.417, 3.417, 6.287], [4.815, 8.59, 6.28], [8.466, 2.385, 12.733], [9.85, 0.458, 8.32], [9.496, 9.215, 10.545], [9.936, 2.48, 11.839], [6.224, 7.245, 16.673], [1.698, 6.988, 10.555], [3.967, 4.629, 5.014], [7.546, 1.38, 7.584], [0.984, 8.976, 8.886], [6.418, 0.329, 11.967], [3.644, 0.997, 6.496], [3.87, 9.921, 6.065], [9.304, 4.615, 6.057], [1.044, 8.386, 15.099], [1.226, 3.705, 5.305], [9.041, 5.835, 9.291], [9.722, 4.138, 11.635], [8.76, 9.914, 6.238], [3.258, 1.998, 5.249], [0.027, 10.104, 9.562], [5.533, 9.548, 12.486], [5.926, 2.402, 9.352], [8.746, 4.211, 12.956], [0.913, 0.485, 10.539], [2.073, 2.758, 8.172], [3.998, 6.102, 21.128], [2.696, 9.802, 23.074], [8.364, 4.404, 19.304], [7.926, 8.69, 21.21], [0.944, 8.687, 23.36], [0.982, 8.584, 21.3], [3.454, 4.108, 15.411], [4.648, 3.684, 21.238], [6.878, 0.891, 16.041], [7.566, 2.953, 18.024], [8.118, 6.024, 20.53], [9.09, 6.725, 14.97], [2.465, 7.187, 20.479], [2.371, 10.213, 20.905], [2.474, 3.89, 18.826], [9.695, 0.774, 24.463], [7.943, 4.872, 24.889], [4.442, 4.871, 24.896], [0.888, 6.861, 17.043], [7.946, 2.066, 24.838], [0.946, 10.126, 24.887], [5.786, 7.224, 19.674], [9.675, 8.33, 18.976], [2.676, 9.022, 19.417], [9.694, 9.802, 23.074], [7.943, 10.124, 24.889], [4.444, 7.315, 24.839], [2.696, 6.022, 24.465], [9.691, 2.025, 22.878], [2.696, 0.771, 24.466], [0.941, 7.316, 24.832], [8.242, 3.345, 21.112], [0.94, 2.067, 24.835], [5.803, 5.554, 20.96], [9.524, 7.447, 20.738], [0.618, 11.02, 20.116], [6.194, 0.772, 24.465], [2.697, 4.552, 23.074], [7.942, 3.436, 23.363], [6.263, 4.587, 19.216], [6.19, 4.553, 23.075], [2.696, 2.025, 22.883], [4.445, 10.123, 24.892], [1.068, 5.206, 18.343], [6.189, 7.276, 22.883], [8.766, 1.134, 19.405], [6.192, 9.804, 23.073], [1.109, 3.158, 21.307], [9.694, 7.274, 22.879], [7.943, 8.687, 23.363], [6.193, 6.021, 24.467], [-0.52, 10.266, 18.49], [0.678, 6.165, 20.16], [6.956, 0.965, 18.38], [4.262, 9.05, 21.309], [2.939, 3.057, 20.476], [0.947, 4.874, 24.889], [2.695, 7.275, 22.881], [4.448, 2.066, 24.841], [4.723, 5.215, 17.436], [7.946, 7.313, 24.833], [4.735, 7.368, 17.861], [6.044, 9.167, 20.394], [9.695, 4.55, 23.074], [4.444, 8.685, 23.364], [0.946, 3.436, 23.361], [9.695, 6.022, 24.462], [1.869, 6.896, 13.102], [9.885, 2.211, 20.712], [5.331, 9.435, 18.387], [4.443, 3.435, 23.366], [6.193, 2.027, 22.881], [8.066, 9.84, 17.802], [0.272, 6.982, 14.179], [-0.296, 3.61, 19.236], [6.242, 11.108, 20.118], [3.252, 8.388, 16.716], [9.661, 1.027, 16.779], [3.451, 10.598, 17.805], [2.073, 3.104, 15.53], [2.836, 6.488, 18.67], [0.565, 5.287, 14.478], [9.077, 5.484, 17.682], [6.702, 4.097, 15.939], [2.564, 1.61, 16.32], [1.773, 2.13, 11.584], [0.702, 4.781, 11.791], [1.102, 9.64, 17.359], [8.777, 9.54, 14.961], [5.811, 3.828, 17.438], [3.244, 1.185, 19.893], [8.528, 0.671, 15.47], [7.615, 0.887, 12.964], [8.331, 7.648, 16.974], [5.117, 2.142, 17.699], [9.112, 4.411, 15.55], [0.735, 3.916, 16.568], [1.585, 2.591, 13.882]]}, "notes_on_the_results": {"known_limit": "Where our DFT code holds a lanthanide's 4f shell in the core, it uses pslibrary's PAW files with an added f projector. That projector was set by agreement with VASP, so a repeat in VASP isn't wholly independent. "}, "run_times": ["melt and quench of 2 cells with the learned potential PET-MAD, 64 runs (170 atoms): 2,472 to 7,018 s each on 4 vCPUs (AMD EPYC, Intel Xeon).", "r²SCAN relaxation in our DFT code, 126 runs (170 atoms): 130 to 1,284 s each on 16 vCPUs (AMD EPYC, Intel Xeon).", "HSE06 single point in our DFT code, 4 runs (170 atoms): 498 to 1,972 s each on 16 vCPUs (AMD EPYC, Intel Xeon)."]}